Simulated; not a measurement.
{"formula": "HfV2MoO6", "space_group": "R3", "property": "surface energy and band edges", "of": {"face": "(0 1 -1 5)", "terminations": ["half a plane of O, with O at 0.36 Å and HfVO at 0.79 Å beneath it as cut", "half a plane of O, with VMoO at 0.46 Å beneath it as cut"]}, "method": {"name": "r²SCAN+U (U = 1 eV on V and 2.7 eV on Mo) on a slab", "program": "our DFT code"}, "notes": ["The cut leaves half of one plane on each side, and a face that ends in a whole plane can have very different values.", "The slab's two sides differ, so its energy and stress are their means, and any pair of numbers is in the order of the terminations.", "In the slab's middle, the orbitals that have a U started from the crystal's own filling. Near its faces they went on from a thinner slab's, which had started from that too. The free atoms were slightly shaken. The outer ions' other fillings weren't searched, and one may lie lower.", "The slab is bare and stoichiometric. A learned potential (PET-OMat) chose its cut and starting positions, from which r²SCAN+U relaxed it, with its middle held.", "The values leave out spin–orbit coupling.", "The remaining notes are on the crystal's structure and ground state.", "In r²SCAN+U, our DFT code puts Mo₂O₃, of which our lists have no measured sample, 0.2 eV per Mo below a mixture of Mo and MoO₂, with the metal at its fitted energy. VASP, whose U acts on other orbitals, puts it 0.1 eV above. So the energy of a reaction in which trivalent Mo changes its valence is unsure by a few tenths of an eV per Mo, which can bear on the energy above the hull.", "The gap in r²SCAN+U may be too narrow, but a U on Mo or W can also open a gap in a crystal that is really a metal.", "r²SCAN+U can choose the wrong magnetic order, or give one to a crystal that really has none."], "caution": "Some of these results are doubtful; see the notes after them.", "values": {"mean_surface_energy_J_per_m2": null, "ionisation_energy_eV": null, "electron_affinity_eV": null}, "structure": {"cell": {"a": 5.218, "c": 14.505}, "sites": [["Hf", "3a", 0, 0, 0], ["V", "3a", 0, 0, 0.198], ["V", "3a", 0, 0, 0.7017], ["Mo", "3a", 0, 0, 0.5042], ["O", "9b", 0.0013, 0.3029, 0.6045], ["O", "9b", 0.0321, 0.6807, 0.7655]], "relaxed_in": "r²SCAN+U (U = 1 eV on V and 2.7 eV on Mo)", "starting_structure": "a calculated one from the Alexandria database", "slab": {"atoms": 160, "thickness_A": 19.5, "surface_cell": {"a": 5.22, "b": 17.9, "gamma": 90.0}}}, "ground_state": {"method": "r²SCAN+U", "program": "our DFT code", "energy_above_hull_meV_per_atom": 65, "magnetic_order": "antiferromagnetic"}, "notes_on_the_results": {"notes": ["Those differ slightly, which adds to the error of any difference between the runs, and can by itself fail a check.", "The slab, or the cell that it's set against, may not have kept the crystal's state of spins and orbitals. So its figures are unreliable, and none is given as a value.", "The cut breaks 10.7 V–O (2.11 to 2.16 Å), 5.4 Hf–O (2.03 to 2.16 Å) and 5.4 Mo–O (2.13 to 2.15 Å) bonds per nm², for the two new faces together.", "The remaining notes are on the crystal's structure and ground state.", "The crystal's relaxation began in space group P1 with 10 atoms in the primitive cell, and ended within 0.03 Å of the higher symmetry of space group R3.", "The lowest calculated mixture of competing phases rests on the fitted energy of Mo, with which that metal's compounds are usually off by 0.1 eV for each of its atoms, and seldom by over 0.3. Alloys and other metal-rich compounds of Mo are left out in r²SCAN+U, and one of them might lower the mixture."], "on_the_method": {"known_error": "None applies, since it gives no value."}}, "run_times": {"this_property": ["The learned potential PET-OMat, first guess at the structure, which DFT may not use (20 atoms): 9 s on 4 vCPUs (AMD EPYC).", "The learned potential PET-OMat, screening and relaxations of candidate slabs, 8 runs: from 7 s (at most 96 atoms) to 6.3 min (at most 196 atoms, 7 faces) on 16 vCPUs, summing to 15 min.", "Our DFT code, r²SCAN+U single point (60 atoms, 36 k-points, spin-polarised, cell with vacuum): 24 min on 16 vCPUs (AMD EPYC).", "Our DFT code, r²SCAN+U single point (60 atoms, 121 k-points, spin-polarised, cell with vacuum): 44 min on 32 vCPUs (Intel Xeon).", "Our DFT code, r²SCAN+U single point, 24 runs (spin-polarised): from 17 s (20 atoms, 156 k-points) to 57 min (160 atoms, 12 k-points, cell with vacuum) on 16 vCPUs, summing to 4.4 h.", "Our DFT code, r²SCAN+U single point, 8 runs (spin-polarised, cell with vacuum): from 13 min (100 atoms, 66 k-points) to 1.8 h (160 atoms, 44 k-points) on 32 vCPUs, summing to 5.9 h.", "Our DFT code, r²SCAN+U relaxation in a fixed cell, 6 runs (spin-polarised): from 2.5 min (20 atoms, 156 k-points, 7 steps) to 58 min (100 atoms, 10 k-points, cell with vacuum, 20 steps) on 16 vCPUs, summing to 1.9 h.", "Our DFT code, r²SCAN+U relaxation in a fixed cell, 4 runs (spin-polarised): from 8.8 min (20 atoms, 1,188 k-points, 6 steps) to 76 min (160 atoms, 21 k-points, cell with vacuum, 11 steps) on 32 vCPUs (Intel Xeon), summing to 2.6 h.", "Our DFT code, r²SCAN+U single point with band energies, 3 runs (spin-polarised): from 14 s (20 atoms, 98 k-points, bands at 1 k-point) to 43 min (160 atoms, 12 k-points, bands at 22 k-points, cell with vacuum) on 16 vCPUs, summing to 51 min.", "Our DFT code, r²SCAN+U single point with band energies (20 atoms, 32 k-points, bands at 1 k-point, spin-polarised): 10 s on 4 vCPUs (AMD EPYC).", "Our DFT code, r²SCAN+U single point with band energies (160 atoms, 44 k-points, bands at 22 k-points, spin-polarised, cell with vacuum): 64 min on 32 vCPUs (Intel Xeon).", "Our DFT code, HSE06 single point with band energies (20 atoms, 32 k-points, bands at 2 k-points, spin-polarised): 73 s on 16 vCPUs (AMD EPYC).", "Our DFT code, HSE06 single point (80 atoms, 4 k-points, spin-polarised, cell with vacuum): 2.5 h on 32 vCPUs (Intel Xeon).", "Together these used 534 vCPU-hours.", "These runs were for 9 cuts of its faces together."]}}